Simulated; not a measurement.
{"formula": "Zn2Mn3O8", "space_group": "P6_3mc", "property": "lattice thermal conductivity", "of": {"temperature_K": 600}, "method": {"name": "the phonons' Boltzmann equation with three-phonon, four-phonon and isotope scattering but none by spins, and wave-like tunnelling between branches, on forces from r²SCAN+U", "program": "The DFT code, phono3py 4.13 and FourPhonon 1.3, with our own scripts for the force constants", "known_error": "In our test of r²SCAN near 300 K on 44 crystals that are bonded in three dimensions, it lay typically 13% above single crystals' measured values and 50% above polycrystals', and one in ten was off by a factor of 2. None of those was a metal or a magnet, or held hydrogen."}, "notes": ["The crystal is taken as perfectly ordered, and any mixing of its elements on one kind of site, as in a solid solution, would usually lower the conductivity, and greatly if their masses differ widely.", "The conductivity is a mean over directions, for the perfect lattice as it is at 0 K, whether or not that survives to this temperature.", "The force constants were fitted to the forces in 54 randomly displaced supercells, with Born charges found by perturbation theory with PBEsol+U, on the crystal as relaxed in that, with a U of 3.9 eV on Mn.", "The forces are those of the ferromagnetic state that was calculated, at 0 K. Heat that the spins carry is left out, and so is their scattering of phonons. That scattering would lower the lattice's part, above all where the spins are disordered. In our test at 300 K, MnF₂, MnO and MnTe, and NiO and Fe₂O₃ with a U, came out at 0.7 to 1.4 times their measured conductivities, but Cr₂O₃ at 3.4 times.", "The strongest bonds set the cubic forces' share, which says little of a loosely held atom.", "The carriers' medians are weighted by the heat that each mode carries, and that of the free path needn't be the product of the other two. These medians follow whichever modes still carry the heat, so more scattering can raise them.", "Branches are counted from the lowest at each wavevector.", "The phonons' mesh has 245 wavevectors, and a listed mode's share of the heat is that of all its equivalent wavevectors together. The modes nearest Γ also stand for the longer waves that the mesh misses, so their shares, and those of the lowest frequencies, depend on the mesh.", "Tunnelling between branches is in the conductivity, and is left out of the shares of the heat and of the medians.", "An element's sites are numbered in the order in which the structure lists them.", "The heat capacity and the diffusivity too are the vibrations' alone.", "Wavevectors q are in the reciprocal axes of the conventional cell.", "The remaining notes are on the crystal's structure and ground state.", "In our tests on oxides, the gap in r²SCAN with a U missed measured ones by 0.5 eV on average, and was about as often too wide as too narrow.", "r²SCAN+U can choose the wrong magnetic order, or give one to a crystal that really has none."], "caution": "The crystal's structure or ground state is in some doubt; see the notes after the results.", "structure": {"cell": {"a": 5.756, "c": 9.234}, "sites": [["Zn", "2b", "1/3", "2/3", 0], ["Zn", "2b", "1/3", "2/3", 0.3861], ["Mn", "6c", 0.1636, 0.8364, 0.6742], ["O", "2a", 0, 0, 0.0688], ["O", "2b", "1/3", "2/3", 0.7821], ["O", "6c", 0.158, 0.842, 0.2768], ["O", "6c", 0.482, 0.518, 0.5561]], "relaxed_in": "r²SCAN+U (U = 1.7 eV on Mn)", "starting_structure": "a calculated one from the Materials Project"}, "values": {"conductivity_W_per_m_K": 6.4, "conductivity_by_axis_W_per_m_K": {"a": 7.6, "b": 7.6, "c": 4.0}, "isotopically_pure_conductivity_W_per_m_K": 6.4, "conductivity_in_100_nm_grains_W_per_m_K": 4.6, "conductivity_by_axis_within_one_100_nm_grain_W_per_m_K": {"a": 5.6, "b": 5.6, "c": 2.8}, "frequency_below_which_heat_is_carried_in_100_nm_grains_cm-1": {"50%": 85, "90%": 280}, "percent_of_heat_by_the_lowest_three_branches_in_100_nm_grains": 61, "lattice_thermal_diffusivity_mm2_per_s": 1.7, "isochoric_heat_capacity_MJ_per_m3_K": 3.71, "heat_carriers": {"median_free_path_nm": 27, "median_speed_km_per_s": 3.6, "median_lifetime_ps": 6.9, "percent_of_heat_capacity_that_carries_half_the_heat": 0.63}, "frequency_below_which_heat_is_carried_cm-1": {"50%": 81, "90%": 262}, "percent_of_heat_by_frequency_cm-1": {"0 to 50": 25, "50 to 100": 43, "100 to 150": 16, "150 to 200": 2, "200 to 250": 3, "250 to 300": 4, "300 to 350": 2, "over 350": 5}, "percent_of_heat_by_branch": {"1": 20, "2": 27, "3": 23, "4": 4, "5": 8, "6": 1, "7 to 78": 16}, "modes_that_carry_the_most_heat": [{"branch": 3, "at": "q = (1/7, 0, 0)", "equivalent_wavevectors": 6, "frequency_cm-1": 75, "speed_km_per_s": 7.5, "lifetime_ps": 12, "percent_of_heat": 8.8}, {"branch": 2, "at": "q = (1/7, 0, 0)", "equivalent_wavevectors": 6, "frequency_cm-1": 42, "speed_km_per_s": 4.2, "lifetime_ps": 32, "percent_of_heat": 7.4}, {"branch": 3, "at": "q = (1/7, 0, 1/5)", "equivalent_wavevectors": 12, "frequency_cm-1": 83, "speed_km_per_s": 7.0, "lifetime_ps": 7.1, "percent_of_heat": 7.1}, {"branch": 1, "at": "q = (1/7, 0, 1/5)", "equivalent_wavevectors": 12, "frequency_cm-1": 43, "speed_km_per_s": 3.6, "lifetime_ps": 21, "percent_of_heat": 5.7}, {"branch": 2, "at": "q = (1/7, 0, 1/5)", "equivalent_wavevectors": 12, "frequency_cm-1": 47, "speed_km_per_s": 4.0, "lifetime_ps": 16, "percent_of_heat": 5.4}, {"branch": 3, "at": "q = (0, 0, 1/5)", "equivalent_wavevectors": 2, "frequency_cm-1": 44, "speed_km_per_s": 6.1, "lifetime_ps": 28, "percent_of_heat": 3.4}, {"branch": 2, "at": "q = (1/7, 0, 2/5)", "equivalent_wavevectors": 12, "frequency_cm-1": 64, "speed_km_per_s": 3.5, "lifetime_ps": 15, "percent_of_heat": 3.0}, {"branch": 5, "at": "q = (1/7, 0, 2/5)", "equivalent_wavevectors": 12, "frequency_cm-1": 105, "speed_km_per_s": 5.5, "lifetime_ps": 4.7, "percent_of_heat": 2.3}], "heat_capacity_weighted_anharmonic_linewidth_percent_of_frequency": 2.3, "cubic_forces_at_classical_thermal_displacements_percent_of_harmonic": 19, "four_phonon_percent_of_heat_carrying_phonons_scattering": 8, "tunnelling_percent_of_conductivity": 9}, "ground_state": {"method": "r²SCAN+U", "program": "dft", "energy_above_hull_meV_per_atom": 14, "magnetic_order": "ferromagnetic"}, "notes_on_the_results": {"notes": ["The conductivity would be 8% higher without four-phonon scattering, and unchanged in the relaxation-time approximation.", "Our own correction for the longest sound waves, which phono3py's mesh samples poorly, gives 16% of the conductivity.", "The grains' walls are taken to scatter every phonon. The conductivity in grains includes 0.59 W/(m K) of tunnelling, which was calculated again with the walls' scattering added to the modes' widths. The values by axis within one grain include tunnelling.", "Tunnelling isn't calculated again for the mean values without four-phonon scattering and with one isotope of each element, but is held at 0.58 W/(m K).", "By the fitted force constants, the lowest optical mode at Γ is 79 cm⁻¹, moving the atoms mostly perpendicular to c, with 49% of its kinetic energy on Mn, 31% on O (12% on O3 and 11% on O4) and 21% on Zn (15% on Zn1); and the lowest mode of the waves that double the cell, at A, is 50 cm⁻¹, moving the atoms mostly perpendicular to c, with 41% of its kinetic energy on Mn, 30% on Zn (16% on Zn1 and 14% on Zn2) and 29% on O (11% on O3 and 11% on O4). A mode can be low because its atoms are heavy, so these shares needn't show which atom is held most loosely.", "A separate calculation of its harmonic spectrum, by frozen waves, found no imaginary mode at its own wavevectors.", "The remaining notes are on the crystal's structure and ground state.", "The crystal lies 14 meV per atom above another structure of this formula, one built by analogy with a form of Co₂Mn₃O₈, in space group Pmn2_1."]}, "run_times": {"this_property": ["Drawing of randomly displaced supercells: 2 s on 4 vCPUs (AMD EPYC).", "r²SCAN+U single point, 58 runs (spin-polarised): from 22 s (104 atoms, 6 k-points) to 2.2 min (130 atoms, 12 k-points) on 16 vCPUs (AMD EPYC), summing to 54 min.", "PBEsol+U single point, 2 runs (26 atoms, spin-polarised): 18 s (48 k-points) and 56 s (196 k-points) on 4 vCPUs (AMD EPYC).", "PBEsol+U relaxation (26 atoms, 100 k-points, spin-polarised, 6 steps): 21 s on 16 vCPUs (AMD EPYC).", "PBEsol+U single point with band energies, 2 runs (26 atoms, 196 k-points, spin-polarised): 21 s (bands at 19 k-points) and 34 s (bands at 61 k-points) on 16 vCPUs (AMD EPYC).", "PBEsol+U DFPT permittivity and Born charges with their ground state (26 atoms, 108 k-points, further k-points of its own for the field's response, spin-polarised): 83 s on 16 vCPUs (AMD EPYC).", "phono3py and FourPhonon, phonon Boltzmann transport with three-phonon scattering and randomly sampled four-phonon processes, after a fit of force constants to given forces (26 atoms, 245 three-phonon q-points): 5.3 min on 16 vCPUs (Intel Xeon).", "Together these used 17 vCPU-hours."]}}